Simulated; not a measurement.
{"formula": "OsBrCl6", "space_group": "C2/c", "property": "magnetic ground state among collinear orders", "method": {"name": "r²SCAN+rVV10", "program": "dft", "known_error": "On insulators without a U in our tests, it told rightly whether a magnet has a net moment or is an antiferromagnet in 124 of 135, missed measured ordered moments by 0.4 μB on average, and gave an order to 9 of 22 that really have none. Its competing phases and elements may have used any of our builds. Put on one zero, their energies agreed within 0.13 meV per atom in nine of ten, but about one magnetic run in fifty ended in another state."}, "notes": ["The moments are spins alone, and a site's is that within a sphere whose radius is about 0.4 of its atom's shortest bond. That holds only a third to three quarters of a 4d or 5d ion's spin.", "A label such as Cl1 counts that element's sites, in the structure's order.", "The values with spin–orbit coupling rest on a further run, with no atom moved and the spins started along c. All the others leave it out.", "Without a U, the gap in r²SCAN+rVV10 of a compound with moments on an open d shell can be several times too narrow.", "The magnetic orders were compared without spin–orbit coupling, which is strong on Os, and can change which is lowest."], "caution": "Some of these results are doubtful; see the notes after them.", "structure": {"cell": {"a": 9.77, "b": 9.129, "c": 10.252, "beta": 100.31}, "sites": [["Os", "4c", 0.25, 0.25, 0], ["Br", "4e", 0, 0.5092, 0.25], ["Cl", "8f", 0.0354, 0.1869, 0.0407], ["Cl", "8f", 0.172, 0.4919, 0.9488], ["Cl", "8f", 0.1855, 0.1758, 0.7863]], "relaxed_in": "r²SCAN+rVV10", "starting_structure": "a calculated one from the Alexandria database"}, "values": {"magnetic_order": "antiferromagnetic", "kind_of_order_is_decided_in_this_method": true, "net_moment_μB_per_formula_unit": 0.0, "site_moments_μB": {"Os": [1.45, -1.45], "Cl1": [0.15, -0.15], "Cl3": [0.18, -0.18]}, "with_spin_orbit": {"sizes_of_spin_moments_μB": {"Os": 1.39, "Cl": {"from": 0.0, "to": 0.17}}}, "without_it_on_the_same_k_points": {"sizes_of_spin_moments_μB": {"Os": 1.45, "Cl": {"from": 0.0, "to": 0.18}}}, "list_of_orders": [{"order": "the ground state's order (spins opposed in all of the Os–Os pairs at 6.43 Å and all at 6.71 Å)", "energy_meV_per_magnetic_atom": -13.3}, {"order": "spins opposed in half of the Os–Os pairs at 6.43 Å and all at 6.71 Å", "energy_meV_per_magnetic_atom": -11.1}, {"order": "spins opposed in none of the Os–Os pairs at 6.43 Å and all at 6.71 Å", "energy_meV_per_magnetic_atom": -8.9}, {"order": "spins opposed in half of the Os–Os pairs at 6.43 Å and half at 6.71 Å", "energy_meV_per_magnetic_atom": -8.3}, {"order": "parallel spins", "energy_meV_per_magnetic_atom": 0}]}, "ground_state": {"method": "r²SCAN+rVV10", "program": "dft", "energy_above_hull_meV_per_atom": 39}, "notes_on_the_results": {"notes": ["By their coarse meshes of k-points, the list's energies can be several meV off.", "Spins are opposed in all of the Os–Os pairs at 6.42 Å and in all at 6.69 Å. The spins form alternating (100) layers, 4.8 Å apart. With its spins parallel, the net moment is 3.00 μB per formula unit, which counts the spin outside the spheres too.", "This is the lowest state found from 13 collinear starts. The list's distances and energies, per Os, are from rougher runs with fewer k-points, on the structure relaxed from parallel spins. With the two compared states relaxed and with the full k-points, this state lies 13.8 meV per Os below parallel spins. The list leaves out further states, from −5.4 up."]}}